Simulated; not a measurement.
{"material": "amorphous Al₂Si₂O₇ on InP", "family": "amorphous insulators on silicon, germanium and other cubic channels", "design": {"channel": "InP", "host": "Si", "guest": "Al", "share": 0.5, "nitrogen": 0}, "what": "one periodic stack of amorphous Al₂Si₂O₇ and InP(001), with two interfaces", "formula": "Al30In48O117P40Si30", "method": "A stack is periodic, with two abrupt interfaces on InP(001), and has no native oxide, interlayer, hydrogen or fixed charge. Both of the channel's faces end in In. The insulator has just enough extra anions to take the electrons of the faces' cut bonds. The insulator was melted and quenched between the faces by the learned potential PET-MAD, with every mass set to 25 u, under restraints that keep the channel whole, its back bonds free of anions, the anions apart and the film unpolarised. Then r²SCAN relaxed it for up to about eight steps at one k-point, with the channel's inner planes held, and lined up the two sides by the potentials at their atoms. The insulator's edges are medians over 6 cells of the glass alone, which PET-MAD quenched and r²SCAN relaxed. They are from PBE0 with 1/ε∞ of exact exchange, in one snapshot of PET-MAD's zero-point and 300 K vibrations. The channel's edges are HSE06's at r²SCAN's lattice, with the valence edge raised as spin–orbit coupling raises r²SCAN's. The code is our DFT code, but for the channel's lattice and spin–orbit shift and the glass's ε∞, which are VASP's.", "check_against_measurements": {"summary": "This method failed its check, against internal photoemission from one group on 12 channels and photoemission from seven groups on silicon. Between channels, a change in the insulator's conduction edge over the channel's valence edge was 0.68 eV off (root mean square), where 0.5 was allowed and predicting no change gives 0.70. A change of insulator was 0.69 eV off for electrons, against 0.64, and 0.87 for holes, against 0.92. Without silica, both were about twice as far off as predicting no change. Against internal photoemission, the conduction edges of insulators other than silica lay 0.5 eV too low on silicon, on average, and 0.5 eV too high on germanium. Barriers for holes were 0.7 eV too high on average, and Al₂O₃'s and HfO₂'s on silicon 0.9 to 2.3 eV too high. Nine of the alloy channels weren't compared, SiGe among them. The channel's gap, which the barrier for electrons subtracts, is unchecked, as are the density, the permittivity and the bonds.", "properties": {}}, "caveats": ["The potential feels no long-range field, and it sets where the ions near the interface end up, and so the interface's dipole. Melting eight pairs again in r²SCAN moved their mean barriers by up to 0.7 eV, and the standard errors leave that out.", "A stack has a gap if r²SCAN gives it over 0.3 eV at its one k-point. The others are averaged in, and the mean is unsound if they are the majority.", "By our own rule, a cell is partly crystallised if its cations' strongest Bragg peak is over half a perfect crystal's. Glassy ones have 0.15 to 0.4 of it, and some lie between.", "The hybrid's gaps of these glasses can miss those of real films by about 2 eV either way. Silica's is 9.9 eV against a measured 8.9 (Afanas'ev and Stesmans, 2000)."], "against_photoemission": "This very pair wasn't compared. In the check's Al₂O₃ on InP, the insulator's conduction edge over the channel's valence edge is within 0.1 eV of one group's measured value, and the barrier for holes is 1.08 eV above what follows from that group's gap of the insulator. This design may miss by another amount.", "this_stack": {"electron_barrier_ev": 4.499, "hole_barrier_ev": 2.726, "r2scan_gap_at_one_k_point_ev": 1.68}, "mean_of_all_stacks": {"electron_barrier_ev": 4.414, "hole_barrier_ev": 2.811, "percent_with_a_gap": 100.0}, "partly_crystallised": false, "strongest_bragg_peak_of_the_cations": 0.167, "mean_atom_of_the_channel_faces": {"bonds_to_insulator_anions": 2.438, "bonds_to_insulator_cations": 0.438, "bonds_along_the_face": 0.0, "share_with_under_four_bonds": 0.0}, "largest_force_left_ev_angstrom": 0.087, "quench_ps": 13.8, "structure_from_learned_potential": {"lattice_angstrom": [[11.81, 0.0, 0.0], [0.0, 11.81, 0.0], [0.0, 0.0, 33.56]], "sites_fractional": [["In", 0.0092, 0.0399, 0.4442], ["In", 0.2801, 0.2691, 0.4301], ["In", 0.0404, 0.5488, 0.436], ["In", 0.2662, 0.7724, 0.4251], ["In", 0.4991, 0.9952, 0.4392], ["In", 0.7135, 0.2254, 0.4414], ["In", 0.4883, 0.5186, 0.4456], ["In", 0.744, 0.7328, 0.4446], ["P", 0.1319, 0.3898, 0.3948], ["P", 0.3902, 0.1284, 0.3917], ["P", 0.111, 0.8924, 0.3968], ["P", 0.3835, 0.627, 0.3906], ["P", 0.6203, 0.3844, 0.4019], ["P", 0.867, 0.1341, 0.3977], ["P", 0.6294, 0.8695, 0.3987], ["P", 0.8775, 0.6305, 0.3962], ["In", 0.0021, 0.2569, 0.3532], ["In", 0.2506, 0.0056, 0.3524], ["In", 0.9984, 0.7561, 0.3519], ["In", 0.2545, 0.504, 0.3491], ["In", 0.5095, 0.2603, 0.3509], ["In", 0.7508, 0.9984, 0.3532], ["In", 0.5083, 0.7567, 0.3502], ["In", 0.753, 0.4994, 0.3538], ["P", 0.125, 0.125, 0.3079], ["P", 0.375, 0.375, 0.3079], ["P", 0.125, 0.625, 0.3079], ["P", 0.375, 0.875, 0.3079], ["P", 0.625, 0.125, 0.3079], ["P", 0.875, 0.375, 0.3079], ["P", 0.625, 0.625, 0.3079], ["P", 0.875, 0.875, 0.3079], ["In", 0.0, 0.0, 0.2639], ["In", 0.25, 0.25, 0.2639], ["In", 0.0, 0.5, 0.2639], ["In", 0.25, 0.75, 0.2639], ["In", 0.5, 0.0, 0.2639], ["In", 0.75, 0.25, 0.2639], ["In", 0.5, 0.5, 0.2639], ["In", 0.75, 0.75, 0.2639], ["P", 0.125, 0.375, 0.2199], ["P", 0.375, 0.125, 0.2199], ["P", 0.125, 0.875, 0.2199], ["P", 0.375, 0.625, 0.2199], ["P", 0.625, 0.375, 0.2199], ["P", 0.875, 0.125, 0.2199], ["P", 0.625, 0.875, 0.2199], ["P", 0.875, 0.625, 0.2199], ["In", 0.0, 0.25, 0.176], ["In", 0.25, 0.0, 0.176], ["In", 0.0, 0.75, 0.176], ["In", 0.25, 0.5, 0.176], ["In", 0.5, 0.25, 0.176], ["In", 0.75, 0.0, 0.176], ["In", 0.5, 0.75, 0.176], ["In", 0.75, 0.5, 0.176], ["P", 0.125, 0.125, 0.132], ["P", 0.375, 0.375, 0.132], ["P", 0.125, 0.625, 0.132], ["P", 0.375, 0.875, 0.132], ["P", 0.625, 0.125, 0.132], ["P", 0.875, 0.375, 0.132], ["P", 0.625, 0.625, 0.132], ["P", 0.875, 0.875, 0.132], ["In", 0.0023, 0.9965, 0.0866], ["In", 0.2578, 0.2382, 0.0886], ["In", 0.9999, 0.4984, 0.0894], ["In", 0.255, 0.7467, 0.0891], ["In", 0.5002, 0.0018, 0.0888], ["In", 0.7505, 0.2534, 0.0876], ["In", 0.4975, 0.5052, 0.0894], ["In", 0.746, 0.7569, 0.0868], ["P", 0.1296, 0.3665, 0.049], ["P", 0.3805, 0.117, 0.04], ["P", 0.1338, 0.8667, 0.0449], ["P", 0.3839, 0.6338, 0.0419], ["P", 0.6356, 0.3981, 0.0491], ["P", 0.875, 0.1231, 0.0452], ["P", 0.6298, 0.8948, 0.0428], ["P", 0.8775, 0.6275, 0.0477], ["In", 0.9928, 0.2618, 0.006], ["In", 0.2721, 0.9645, 0.9988], ["In", 0.0082, 0.7319, 0.003], ["In", 0.2457, 0.5029, 0.0093], ["In", 0.5181, 0.2631, 0.0108], ["In", 0.7571, 0.0101, 0.9938], ["In", 0.5153, 0.764, 0.9995], ["In", 0.7561, 0.5275, 0.9973], ["O", 0.964, 0.4855, 0.4836], ["O", 0.4557, 0.0652, 0.7075], ["Al", 0.1122, 0.5204, 0.9367], ["O", 0.4266, 0.084, 0.8313], ["O", 0.0363, 0.2079, 0.9432], ["O", 0.4739, 0.1386, 0.542], ["O", 0.3993, 0.9388, 0.8877], ["O", 0.6919, 0.4165, 0.9503], ["O", 0.1609, 0.6576, 0.467], ["O", 0.5892, 0.9302, 0.6693], ["O", 0.5364, 0.2723, 0.624], ["O", 0.8581, 0.8852, 0.5663], ["O", 0.9314, 0.1669, 0.8555], ["Al", 0.4018, 0.535, 0.5692], ["Si", 0.2888, 0.0669, 0.6194], ["O", 0.4838, 0.6804, 0.7761], ["O", 0.662, 0.676, 0.9852], ["O", 0.3629, 0.7218, 0.4798], ["O", 0.9059, 0.0406, 0.4994], ["O", 0.7371, 0.5471, 0.5393], ["O", 0.0991, 0.5809, 0.9856], ["Al", 0.7186, 0.1132, 0.7648], ["O", 0.0762, 0.7884, 0.8076], ["Si", 0.3712, 0.6941, 0.6462], ["Si", 0.176, 0.0894, 0.7002], ["O", 0.459, 0.4726, 0.7598], ["O", 0.9815, 0.4806, 0.9163], ["O", 0.1254, 0.1894, 0.7991], ["Al", 0.6304, 0.1217, 0.5208], ["O", 0.2691, 0.2022, 0.95], ["O", 0.2769, 0.2223, 0.5088], ["Si", 0.5881, 0.5837, 0.6762], ["Al", 0.1265, 0.2409, 0.4983], ["O", 0.3573, 0.6039, 0.6107], ["O", 0.2403, 0.7945, 0.5297], ["Si", 0.1201, 0.8852, 0.8351], ["Al", 0.9806, 0.4412, 0.704], ["O", 0.0472, 0.7945, 0.9465], ["Si", 0.3761, 0.963, 0.8401], ["O", 0.0614, 0.559, 0.7989], ["Al", 0.9258, 0.1674, 0.9074], ["O", 0.6655, 0.2059, 0.9816], ["Al", 0.6925, 0.7193, 0.9347], ["O", 0.5396, 0.4674, 0.6575], ["Si", 0.414, 0.7944, 0.7679], ["Si", 0.6008, 0.8789, 0.5385], ["O", 0.4295, 0.2345, 0.7672], ["O", 0.7839, 0.1832, 0.6422], ["O", 0.891, 0.5892, 0.6013], ["Al", 0.0078, 0.9355, 0.9531], ["Al", 0.1255, 0.4828, 0.7632], ["O", 0.0539, 0.1362, 0.7175], ["O", 0.515, 0.595, 0.5434], ["O", 0.8036, 0.982, 0.8555], ["O", 0.6563, 0.1536, 0.5744], ["O", 0.396, 0.8177, 0.6289], ["O", 0.2476, 0.1831, 0.7264], ["Si", 0.4652, 0.3994, 0.8695], ["O", 0.8454, 0.6893, 0.8095], ["Si", 0.515, 0.6453, 0.8755], ["O", 0.4252, 0.302, 0.6896], ["O", 0.8499, 0.3516, 0.9913], ["Si", 0.3351, 0.1297, 0.5387], ["O", 0.9259, 0.9448, 0.7091], ["Al", 0.5156, 0.1596, 0.5953], ["O", 0.6236, 0.5787, 0.7226], ["O", 0.4361, 0.327, 0.8297], ["O", 0.289, 0.561, 0.5277], ["O", 0.1452, 0.3871, 0.5133], ["Si", 0.4367, 0.8405, 0.9192], ["O", 0.4827, 0.8643, 0.735], ["O", 0.4308, 0.054, 0.6209], ["O", 0.4808, 0.6682, 0.6737], ["O", 0.2193, 0.1232, 0.6554], ["Si", 0.555, 0.5666, 0.7646], ["O", 0.1038, 0.5845, 0.6264], ["O", 0.3773, 0.3522, 0.9031], ["Al", 0.726, 0.6271, 0.8267], ["O", 0.396, 0.3651, 0.9826], ["O", 0.8641, 0.0682, 0.7838], ["O", 0.1392, 0.8524, 0.8801], ["O", 0.942, 0.4066, 0.5558], ["O", 0.3859, 0.3926, 0.557], ["Al", 0.1432, 0.2614, 0.7563], ["O", 0.3386, 0.9236, 0.4506], ["Al", 0.503, 0.1932, 0.8101], ["Al", 0.8196, 0.4736, 0.5735], ["O", 0.1829, 0.6169, 0.9087], ["Si", 0.8822, 0.1644, 0.5217], ["Si", 0.7967, 0.95, 0.9036], ["O", 0.6903, 0.9776, 0.5213], ["O", 0.6528, 0.0053, 0.7411], ["O", 0.2856, 0.7786, 0.7523], ["O", 0.1218, 0.525, 0.7123], ["Al", 0.3562, 0.8712, 0.4998], ["Si", 0.6347, 0.623, 0.5246], ["O", 0.4163, 0.7255, 0.8937], ["Si", 0.0259, 0.4636, 0.5252], ["O", 0.1398, 0.02, 0.9573], ["O", 0.8799, 0.3492, 0.6839], ["O", 0.6111, 0.7032, 0.8488], ["Al", 0.8327, 0.915, 0.5168], ["O", 0.8076, 0.1676, 0.7221], ["O", 0.5942, 0.3765, 0.8802], ["Si", 0.549, 0.9668, 0.7134], ["O", 0.6541, 0.3002, 0.6909], ["Si", 0.8983, 0.054, 0.8312], ["O", 0.2361, 0.3826, 0.772], ["O", 0.8654, 0.7757, 0.6585], ["O", 0.296, 0.9986, 0.5277], ["Si", 0.7667, 0.2209, 0.5964], ["O", 0.697, 0.611, 0.6495], ["Al", 0.8387, 0.6349, 0.652], ["O", 0.9856, 0.2359, 0.5063], ["Al", 0.2134, 0.8139, 0.7091], ["Al", 0.9252, 0.0734, 0.7312], ["Al", 0.1969, 0.9131, 0.5597], ["O", 0.5642, 0.821, 0.9377], ["O", 0.8681, 0.1628, 0.5692], ["O", 0.6639, 0.7596, 0.5297], ["O", 0.5696, 0.9076, 0.5826], ["Al", 0.678, 0.4757, 0.9027], ["O", 0.82, 0.6191, 0.9381], ["O", 0.9121, 0.9131, 0.9915], ["O", 0.5999, 0.6021, 0.9128], ["O", 0.6238, 0.6143, 0.4736], ["O", 0.7535, 0.3546, 0.5929], ["O", 0.8501, 0.8315, 0.4753], ["O", 0.9921, 0.9331, 0.6336], ["O", 0.7178, 0.0189, 0.9338], ["O", 0.3594, 0.403, 0.4663], ["O", 0.975, 0.669, 0.8754], ["O", 0.6442, 0.1806, 0.8005], ["O", 0.0375, 0.7627, 0.587], ["O", 0.4118, 0.8616, 0.8113], ["Si", 0.3173, 0.3331, 0.9452], ["Al", 0.9866, 0.6704, 0.8175], ["Al", 0.3005, 0.4053, 0.5163], ["O", 0.2546, 0.7027, 0.6742], ["Al", 0.3981, 0.1905, 0.7198], ["O", 0.7833, 0.8175, 0.9098], ["O", 0.3678, 0.8563, 0.9621], ["Al", 0.1012, 0.6299, 0.676], ["O", 0.0679, 0.7773, 0.6916], ["O", 0.0672, 0.581, 0.5469], ["Si", 0.2517, 0.6722, 0.5041], ["O", 0.2001, 0.9597, 0.7067], ["O", 0.584, 0.1271, 0.469], ["O", 0.7574, 0.2063, 0.5037], ["O", 0.2828, 0.1579, 0.582], ["O", 0.0358, 0.3628, 0.7454], ["O", 0.2322, 0.9759, 0.8288], ["O", 0.9411, 0.5708, 0.6823], ["Si", 0.0263, 0.6267, 0.5911], ["Si", 0.9793, 0.8892, 0.5877], ["O", 0.0286, 0.9944, 0.8308], ["O", 0.8124, 0.2429, 0.9231], ["O", 0.9288, 0.0099, 0.916], ["O", 0.7896, 0.5312, 0.8706], ["O", 0.2374, 0.9489, 0.6067], ["Al", 0.1412, 0.1049, 0.8373], ["Al", 0.5038, 0.9127, 0.629], ["Si", 0.9597, 0.8595, 0.6743], ["Si", 0.1565, 0.1413, 0.9333], ["Si", 0.5372, 0.3349, 0.6662], ["Al", 0.0969, 0.7294, 0.9027], ["O", 0.136, 0.1663, 0.4531], ["O", 0.1613, 0.1309, 0.8866], ["O", 0.0601, 0.9583, 0.5562], ["O", 0.2066, 0.4125, 0.9511], ["Al", 0.3814, 0.3704, 0.7809], ["O", 0.4473, 0.5331, 0.8601], ["Si", 0.7535, 0.2952, 0.9615], ["O", 0.6492, 0.5361, 0.7972], ["Si", 0.8958, 0.5756, 0.8999], ["Si", 0.7821, 0.2563, 0.684], ["O", 0.4989, 0.8989, 0.5066]]}, "structure_after_r2scan": {"lattice_angstrom": [[11.81, 0.0, 0.0], [0.0, 11.81, 0.0], [0.0, 0.0, 33.56]], "sites_fractional": [["In", 0.0016, 0.0319, 0.444], ["In", 0.275, 0.2604, 0.4299], ["In", 0.032, 0.5381, 0.4356], ["In", 0.2595, 0.761, 0.4237], ["In", 0.4927, 0.9868, 0.4386], ["In", 0.7061, 0.2194, 0.4421], ["In", 0.4773, 0.5129, 0.4464], ["In", 0.7384, 0.7217, 0.4452], ["P", 0.1288, 0.3831, 0.3946], ["P", 0.3868, 0.1224, 0.3914], ["P", 0.1061, 0.8866, 0.3971], ["P", 0.3813, 0.6209, 0.3896], ["P", 0.6144, 0.3807, 0.403], ["P", 0.8617, 0.1313, 0.3981], ["P", 0.6284, 0.8639, 0.3995], ["P", 0.8728, 0.6249, 0.3958], ["In", 0.9978, 0.2522, 0.3533], ["In", 0.2458, 0.0006, 0.3526], ["In", 0.9944, 0.7518, 0.3519], ["In", 0.2501, 0.4991, 0.3488], ["In", 0.5067, 0.2573, 0.3513], ["In", 0.748, 0.9952, 0.3534], ["In", 0.5065, 0.7545, 0.3504], ["In", 0.7478, 0.4943, 0.3539], ["P", 0.125, 0.125, 0.3079], ["P", 0.375, 0.375, 0.3079], ["P", 0.125, 0.625, 0.3079], ["P", 0.375, 0.875, 0.3079], ["P", 0.625, 0.125, 0.3079], ["P", 0.875, 0.375, 0.3079], ["P", 0.625, 0.625, 0.3079], ["P", 0.875, 0.875, 0.3079], ["In", 0.0, 0.0, 0.2639], ["In", 0.25, 0.25, 0.2639], ["In", 0.0, 0.5, 0.2639], ["In", 0.25, 0.75, 0.2639], ["In", 0.5, 0.0, 0.2639], ["In", 0.75, 0.25, 0.2639], ["In", 0.5, 0.5, 0.2639], ["In", 0.75, 0.75, 0.2639], ["P", 0.125, 0.375, 0.2199], ["P", 0.375, 0.125, 0.2199], ["P", 0.125, 0.875, 0.2199], ["P", 0.375, 0.625, 0.2199], ["P", 0.625, 0.375, 0.2199], ["P", 0.875, 0.125, 0.2199], ["P", 0.625, 0.875, 0.2199], ["P", 0.875, 0.625, 0.2199], ["In", 0.0, 0.25, 0.176], ["In", 0.25, 0.0, 0.176], ["In", 0.0, 0.75, 0.176], ["In", 0.25, 0.5, 0.176], ["In", 0.5, 0.25, 0.176], ["In", 0.75, 0.0, 0.176], ["In", 0.5, 0.75, 0.176], ["In", 0.75, 0.5, 0.176], ["P", 0.125, 0.125, 0.132], ["P", 0.375, 0.375, 0.132], ["P", 0.125, 0.625, 0.132], ["P", 0.375, 0.875, 0.132], ["P", 0.625, 0.125, 0.132], ["P", 0.875, 0.375, 0.132], ["P", 0.625, 0.625, 0.132], ["P", 0.875, 0.875, 0.132], ["In", 0.0044, 0.994, 0.086], ["In", 0.2592, 0.2356, 0.088], ["In", 0.0014, 0.4961, 0.0887], ["In", 0.2567, 0.7444, 0.0883], ["In", 0.5016, 0.9993, 0.088], ["In", 0.7528, 0.2509, 0.0867], ["In", 0.4979, 0.5039, 0.0888], ["In", 0.7474, 0.7539, 0.0862], ["P", 0.1282, 0.3611, 0.0482], ["P", 0.3779, 0.1104, 0.0391], ["P", 0.1317, 0.8608, 0.0438], ["P", 0.3822, 0.6282, 0.0406], ["P", 0.6336, 0.3935, 0.0482], ["P", 0.8758, 0.118, 0.0441], ["P", 0.6291, 0.8885, 0.0421], ["P", 0.874, 0.6202, 0.0467], ["In", 0.9925, 0.2565, 0.0036], ["In", 0.2695, 0.9563, 0.9968], ["In", 0.0062, 0.7236, 0.0021], ["In", 0.2445, 0.4953, 0.0077], ["In", 0.5149, 0.2574, 0.01], ["In", 0.7575, 0.0016, 0.993], ["In", 0.5135, 0.7588, 0.998], ["In", 0.753, 0.5199, 0.9953], ["O", 0.9524, 0.4673, 0.4813], ["O", 0.4391, 0.038, 0.7069], ["Al", 0.1028, 0.5055, 0.9368], ["O", 0.418, 0.0641, 0.829], ["O", 0.0323, 0.193, 0.9413], ["O", 0.4645, 0.1222, 0.5413], ["O", 0.3883, 0.9209, 0.8855], ["O", 0.6853, 0.4022, 0.9497], ["O", 0.1533, 0.6449, 0.4656], ["O", 0.5829, 0.9118, 0.6692], ["O", 0.5282, 0.252, 0.6227], ["O", 0.846, 0.8793, 0.5675], ["O", 0.9216, 0.153, 0.8542], ["Al", 0.3917, 0.5206, 0.5685], ["Si", 0.2807, 0.046, 0.6176], ["O", 0.4723, 0.657, 0.7765], ["O", 0.6578, 0.6676, 0.9836], ["O", 0.3558, 0.7061, 0.4787], ["O", 0.8965, 0.0263, 0.4988], ["O", 0.7236, 0.5273, 0.5384], ["O", 0.0935, 0.5687, 0.9857], ["Al", 0.7086, 0.0983, 0.7638], ["O", 0.061, 0.7723, 0.8046], ["Si", 0.3603, 0.6747, 0.6468], ["Si", 0.1644, 0.0669, 0.6984], ["O", 0.4477, 0.4503, 0.7575], ["O", 0.972, 0.4641, 0.9167], ["O", 0.1128, 0.1696, 0.7965], ["Al", 0.6238, 0.1066, 0.52], ["O", 0.2625, 0.1877, 0.9492], ["O", 0.269, 0.2114, 0.5085], ["Si", 0.5758, 0.5633, 0.6765], ["Al", 0.1193, 0.229, 0.497], ["O", 0.3486, 0.5871, 0.6106], ["O", 0.2304, 0.7817, 0.5273], ["Si", 0.1087, 0.8673, 0.8323], ["Al", 0.9665, 0.4227, 0.7021], ["O", 0.0383, 0.7797, 0.9442], ["Si", 0.3661, 0.9433, 0.8376], ["O", 0.0574, 0.54, 0.7964], ["Al", 0.9199, 0.1537, 0.9059], ["O", 0.6657, 0.195, 0.9836], ["Al", 0.6853, 0.7052, 0.9323], ["O", 0.5326, 0.4451, 0.658], ["Si", 0.4052, 0.7719, 0.7668], ["Si", 0.5927, 0.864, 0.5385], ["O", 0.4204, 0.2125, 0.765], ["O", 0.7734, 0.1624, 0.6414], ["O", 0.8766, 0.5717, 0.5999], ["Al", 0.0032, 0.9216, 0.9507], ["Al", 0.1154, 0.4604, 0.7603], ["O", 0.0429, 0.1171, 0.7158], ["O", 0.5035, 0.5811, 0.5421], ["O", 0.7945, 0.9689, 0.8547], ["O", 0.6484, 0.1355, 0.5734], ["O", 0.3897, 0.7996, 0.6318], ["O", 0.2367, 0.1597, 0.7246], ["Si", 0.453, 0.3813, 0.8674], ["O", 0.836, 0.6597, 0.8063], ["Si", 0.507, 0.627, 0.8744], ["O", 0.4126, 0.2777, 0.6875], ["O", 0.8464, 0.3447, 0.9911], ["Si", 0.3259, 0.1156, 0.5373], ["O", 0.915, 0.9234, 0.7094], ["Al", 0.5076, 0.1393, 0.5941], ["O", 0.6148, 0.5589, 0.7226], ["O", 0.4255, 0.3087, 0.8274], ["O", 0.2777, 0.5487, 0.5276], ["O", 0.1349, 0.3746, 0.5122], ["Si", 0.4292, 0.8249, 0.9171], ["O", 0.4797, 0.8401, 0.7352], ["O", 0.4222, 0.0361, 0.6206], ["O", 0.4642, 0.6421, 0.6761], ["O", 0.2075, 0.098, 0.6535], ["Si", 0.5431, 0.5439, 0.7638], ["O", 0.0902, 0.5705, 0.624], ["O", 0.3619, 0.3366, 0.9005], ["Al", 0.716, 0.6029, 0.8245], ["O", 0.3911, 0.3534, 0.98], ["O", 0.8543, 0.0517, 0.7827], ["O", 0.1298, 0.8325, 0.877], ["O", 0.9296, 0.3889, 0.5538], ["O", 0.3755, 0.379, 0.5567], ["Al", 0.1294, 0.2386, 0.753], ["O", 0.335, 0.9099, 0.4492], ["Al", 0.4938, 0.1745, 0.8081], ["Al", 0.8079, 0.4549, 0.5723], ["O", 0.173, 0.6013, 0.9085], ["Si", 0.8749, 0.1498, 0.5214], ["Si", 0.7892, 0.9373, 0.9027], ["O", 0.6813, 0.9617, 0.5203], ["O", 0.6388, 0.9913, 0.7413], ["O", 0.2769, 0.7591, 0.7509], ["O", 0.1082, 0.5046, 0.7099], ["Al", 0.3492, 0.8567, 0.4982], ["Si", 0.6246, 0.6087, 0.5243], ["O", 0.409, 0.7074, 0.893], ["Si", 0.0129, 0.4476, 0.5233], ["O", 0.1363, 0.0045, 0.9544], ["O", 0.8651, 0.3312, 0.6826], ["O", 0.6055, 0.6823, 0.848], ["Al", 0.825, 0.9017, 0.5173], ["O", 0.7977, 0.1483, 0.721], ["O", 0.5798, 0.3562, 0.8808], ["Si", 0.539, 0.9461, 0.7131], ["O", 0.6405, 0.2742, 0.6909], ["Si", 0.8892, 0.0399, 0.83], ["O", 0.2246, 0.3593, 0.7688], ["O", 0.8541, 0.7585, 0.6571], ["O", 0.2849, 0.9862, 0.5248], ["Si", 0.7579, 0.2028, 0.5956], ["O", 0.682, 0.5978, 0.6493], ["Al", 0.8245, 0.6183, 0.6505], ["O", 0.9797, 0.2187, 0.5057], ["Al", 0.2008, 0.7921, 0.7083], ["Al", 0.9143, 0.0539, 0.7301], ["Al", 0.1871, 0.9003, 0.5568], ["O", 0.5578, 0.8068, 0.935], ["O", 0.8615, 0.1473, 0.569], ["O", 0.6556, 0.7439, 0.5311], ["O", 0.5609, 0.8939, 0.5826], ["Al", 0.6661, 0.456, 0.9015], ["O", 0.8127, 0.6049, 0.9365], ["O", 0.9126, 0.9053, 0.9909], ["O", 0.5909, 0.5843, 0.9123], ["O", 0.6155, 0.6046, 0.4736], ["O", 0.7445, 0.3366, 0.593], ["O", 0.8463, 0.812, 0.4779], ["O", 0.9861, 0.9152, 0.6339], ["O", 0.7116, 0.0057, 0.9336], ["O", 0.3507, 0.3945, 0.4664], ["O", 0.9651, 0.6487, 0.8731], ["O", 0.6363, 0.1662, 0.8002], ["O", 0.0194, 0.7469, 0.5848], ["O", 0.4021, 0.8391, 0.8104], ["Si", 0.3084, 0.3194, 0.9436], ["Al", 0.9775, 0.6491, 0.8143], ["Al", 0.2903, 0.3925, 0.5161], ["O", 0.2412, 0.683, 0.6732], ["Al", 0.3867, 0.1664, 0.7179], ["O", 0.778, 0.8046, 0.9093], ["O", 0.3643, 0.8448, 0.9609], ["Al", 0.0868, 0.6104, 0.6739], ["O", 0.0551, 0.7563, 0.691], ["O", 0.0505, 0.5659, 0.5449], ["Si", 0.2434, 0.6586, 0.5026], ["O", 0.1855, 0.9376, 0.7067], ["O", 0.577, 0.1175, 0.4689], ["O", 0.7505, 0.1934, 0.504], ["O", 0.273, 0.1391, 0.5809], ["O", 0.0229, 0.3428, 0.7431], ["O", 0.2223, 0.9571, 0.8262], ["O", 0.9272, 0.5519, 0.6803], ["Si", 0.0105, 0.6114, 0.589], ["Si", 0.9689, 0.8756, 0.5875], ["O", 0.019, 0.9784, 0.8303], ["O", 0.8098, 0.2286, 0.9243], ["O", 0.9217, 0.9969, 0.9148], ["O", 0.7793, 0.5099, 0.8701], ["O", 0.2343, 0.927, 0.6036], ["Al", 0.1343, 0.087, 0.8349], ["Al", 0.4961, 0.8954, 0.6291], ["Si", 0.9491, 0.8402, 0.6737], ["Si", 0.1519, 0.1263, 0.9307], ["Si", 0.5262, 0.3123, 0.6653], ["Al", 0.086, 0.7116, 0.9003], ["O", 0.1303, 0.1571, 0.4516], ["O", 0.1575, 0.1169, 0.8839], ["O", 0.0502, 0.9448, 0.5562], ["O", 0.1977, 0.3976, 0.9514], ["Al", 0.3696, 0.3478, 0.7779], ["O", 0.4383, 0.5157, 0.859], ["Si", 0.7508, 0.2842, 0.9618], ["O", 0.6347, 0.5107, 0.7972], ["Si", 0.8864, 0.5569, 0.8985], ["Si", 0.7698, 0.2358, 0.6829], ["O", 0.4903, 0.8828, 0.507]]}, "definitions": "The barrier for holes is the channel's valence edge less the insulator's, and that for electrons is the insulator's conduction edge less the channel's. By our own rule, the glass's valence edge passes over one filled level for every 20 anions, which in oxides usually puts it 0.2 to 0.7 eV under the highest, and with nitrogen can put it further. Its conduction edge passes over up to as many empty levels that are spread over fewer than ten atoms.", "run_times": ["r²SCAN and HSE06 on the channel's crystal in our DFT code (8 atoms): 28 s on 16 vCPUs (AMD EPYC).", "melt, quench and vibrations of the glass with PET-MAD, 6 runs (121 atoms): 1,973 to 2,787 s each on 4 vCPUs (AMD EPYC).", "r²SCAN relaxation of the glass in our DFT code, 6 runs (121 atoms): 88 to 274 s each on 16 vCPUs (AMD EPYC).", "levels of the glass in our DFT code, once with HSE06 and twice with dielectric-dependent PBE0, 6 runs (121 atoms): 221 to 248 s each on 16 vCPUs (AMD EPYC).", "melt and quench of the insulator on the channel with PET-MAD, 10 runs (265 atoms): 907 to 1,501 s each on 16 vCPUs (AMD EPYC, Intel Xeon).", "r²SCAN relaxation of the stack in our DFT code, 10 runs (265 atoms): 253 to 641 s each on 16 vCPUs (Intel Xeon)."]}